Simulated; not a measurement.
{"formula": "Sr3Ge2B6O16", "space_group": "P-1", "property": "lattice thermal conductivity", "of": {"temperature_K": 300}, "method": {"name": "the phonons' Boltzmann equation with three-phonon, four-phonon and isotope scattering, and wave-like tunnelling between branches, on forces from r²SCAN", "program": "The DFT code, phono3py 4.13 and FourPhonon 1.3, with our own scripts for the force constants", "known_error": "In our test of r²SCAN near 300 K on 44 crystals that are bonded in three dimensions, it lay typically 13% above single crystals' measured values and 50% above polycrystals', and one in ten was off by a factor of 2."}, "notes": ["The conductivity is a mean over directions, for the perfect lattice as it is at 0 K, whether or not that survives to this temperature.", "The force constants were fitted to the forces in 142 randomly displaced supercells, with Born charges found by perturbation theory with r²SCAN.", "The strongest bonds set the cubic forces' share, which says little of a loosely held atom.", "The carriers' medians are weighted by the heat that each mode carries, and that of the free path needn't be the product of the other two. These medians follow whichever modes still carry the heat, so more scattering can raise them.", "Branches are counted from the lowest at each wavevector.", "The phonons' mesh has 225 wavevectors, and a listed mode's share of the heat is that of all its equivalent wavevectors together. The modes nearest Γ also stand for the longer waves that the mesh misses, so their shares, and those of the lowest frequencies, depend on the mesh.", "Tunnelling between branches is in the conductivity, and is left out of the shares of the heat and of the medians.", "An element's sites are numbered in the order in which the structure lists them.", "Wavevectors q are in the reciprocal axes of the conventional cell.", "The remaining notes are on the crystal's structure and ground state.", "The gap in r²SCAN is typically 20 to 30% too narrow, by our tests."], "values": {"conductivity_W_per_m_K": 3.4, "conductivity_by_axis_W_per_m_K": {"a": 3.8, "b": 2.4, "c": 4.1}, "principal_conductivities_W_per_m_K": [2.3, 3.8, 4.1], "isotopically_pure_conductivity_W_per_m_K": 3.4, "conductivity_in_100_nm_grains_W_per_m_K": 2.6, "conductivity_by_axis_within_one_100_nm_grain_W_per_m_K": {"a": 2.9, "b": 1.9, "c": 3.1}, "frequency_below_which_heat_is_carried_in_100_nm_grains_cm-1": {"50%": 71, "90%": 227}, "percent_of_heat_by_the_lowest_three_branches_in_100_nm_grains": 61, "lattice_thermal_diffusivity_mm2_per_s": 1.5, "isochoric_heat_capacity_MJ_per_m3_K": 2.29, "heat_carriers": {"median_free_path_nm": 26, "median_speed_km_per_s": 3.2, "median_lifetime_ps": 7.5, "percent_of_heat_capacity_that_carries_half_the_heat": 0.71}, "frequency_below_which_heat_is_carried_cm-1": {"50%": 61, "90%": 183}, "percent_of_heat_by_frequency_cm-1": {"0 to 50": 34, "50 to 100": 41, "100 to 150": 11, "150 to 200": 5, "200 to 250": 3, "250 to 300": 2, "over 300": 5}, "percent_of_heat_by_branch": {"1": 23, "2": 26, "3": 21, "4": 3, "5": 2, "6": 1, "7 to 81": 23}, "modes_that_carry_the_most_heat": [{"branch": 3, "at": "q = (1/9, 0, 0)", "equivalent_wavevectors": 2, "frequency_cm-1": 49, "speed_km_per_s": 6.1, "lifetime_ps": 22, "percent_of_heat": 5.2}, {"branch": 3, "at": "q = (0, 0, 1/5)", "equivalent_wavevectors": 2, "frequency_cm-1": 56, "speed_km_per_s": 6.1, "lifetime_ps": 14, "percent_of_heat": 3.6}, {"branch": 1, "at": "q = (0, 0, 1/5)", "equivalent_wavevectors": 2, "frequency_cm-1": 26, "speed_km_per_s": 3.2, "lifetime_ps": 41, "percent_of_heat": 3.0}, {"branch": 2, "at": "q = (0, 0, 1/5)", "equivalent_wavevectors": 2, "frequency_cm-1": 35, "speed_km_per_s": 4.2, "lifetime_ps": 20, "percent_of_heat": 2.5}, {"branch": 3, "at": "q = (0, 1/5, 0)", "equivalent_wavevectors": 2, "frequency_cm-1": 51, "speed_km_per_s": 5.2, "lifetime_ps": 11, "percent_of_heat": 2.4}, {"branch": 2, "at": "q = (1/9, 0, 1/5)", "equivalent_wavevectors": 2, "frequency_cm-1": 39, "speed_km_per_s": 3.7, "lifetime_ps": 22, "percent_of_heat": 2.1}, {"branch": 3, "at": "q = (0, 1/5, 1/5)", "equivalent_wavevectors": 2, "frequency_cm-1": 68, "speed_km_per_s": 5.4, "lifetime_ps": 8.9, "percent_of_heat": 2.0}, {"branch": 2, "at": "q = (0, 1/5, 0)", "equivalent_wavevectors": 2, "frequency_cm-1": 33, "speed_km_per_s": 3.7, "lifetime_ps": 16, "percent_of_heat": 1.8}], "heat_capacity_weighted_anharmonic_linewidth_percent_of_frequency": 1.7, "cubic_forces_at_classical_thermal_displacements_percent_of_harmonic": 13, "four_phonon_percent_of_heat_carrying_phonons_scattering": 11, "tunnelling_percent_of_conductivity": 11}, "structure": {"cell": {"a": 5.005, "b": 7.343, "c": 8.483, "alpha": 76.49, "beta": 77.2, "gamma": 89.74}, "sites": [["Sr", "1a", 0, 0, 0], ["Sr", "2i", 0.0967, 0.593, 0.7575], ["Ge", "2i", 0.2991, 0.1856, 0.553], ["B", "2i", 0.2707, 0.7422, 0.3042], ["B", "2i", 0.46, 0.3117, 0.9606], ["B", "2i", 0.4611, 0.0903, 0.2409], ["O", "2i", 0.0293, 0.3074, 0.6406], ["O", "2i", 0.1869, 0.3216, 0.9883], ["O", "2i", 0.266, 0.1827, 0.3535], ["O", "2i", 0.2935, 0.9639, 0.6885], ["O", "2i", 0.3312, 0.9347, 0.2043], ["O", "2i", 0.3748, 0.6112, 0.1974], ["O", "2i", 0.3871, 0.704, 0.454], ["O", "2i", 0.409, 0.7719, 0.9147]], "relaxed_in": "r²SCAN", "starting_structure": "a measured one from the Crystallography Open Database"}, "ground_state": {"method": "r²SCAN", "program": "dft", "energy_above_hull_meV_per_atom": 0, "magnetic_order": "none"}, "notes_on_the_results": {"notes": ["The direction of the lowest principal value lies 2° from the normal to a and c.", "The conductivity would be 12% higher without four-phonon scattering, and unchanged in the relaxation-time approximation.", "Our own correction for the longest sound waves, which phono3py's mesh samples poorly, gives 16% of the conductivity.", "The grains' walls are taken to scatter every phonon. The conductivity in grains includes 0.37 W/(m K) of tunnelling, which was calculated again with the walls' scattering added to the modes' widths. The values by axis within one grain include tunnelling.", "Tunnelling isn't calculated again for the mean values without four-phonon scattering and with one isotope of each element, but is held at 0.37 W/(m K).", "By the fitted force constants, the lowest optical mode at Γ is 84 cm⁻¹, with 42% of its kinetic energy on O (12% on O5), 36% on Ge and 17% on Sr (17% on Sr2); and the lowest mode of the waves that double the cell, at q = (0, 1/2, 0), is 44 cm⁻¹, with 36% of its kinetic energy on Sr (24% on Sr1 and 13% on Sr2), 34% on O and 21% on Ge. A mode can be low because its atoms are heavy, so these shares needn't show which atom is held most loosely.", "A separate calculation of its harmonic spectrum, by frozen waves, found no imaginary mode at its own wavevectors."]}, "run_times": {"this_property": ["Drawing of randomly displaced supercells: 6 s on 4 vCPUs (Intel Xeon).", "r²SCAN single point, 144 runs: from 8 s (108 atoms, 2 k-points) to 29 s (135 atoms, 6 k-points) on 16 vCPUs (AMD EPYC), summing to 37 min.", "r²SCAN single point, 2 runs (81 atoms, 3 k-points): 19 to 23 s each on 4 vCPUs (AMD EPYC).", "r²SCAN DFPT permittivity and Born charges with their ground state (27 atoms, 36 k-points, further k-points of its own for the field's response): 20 s on 16 vCPUs (AMD EPYC).", "phono3py and FourPhonon, phonon Boltzmann transport with three-phonon scattering and randomly sampled four-phonon processes, after a fit of force constants to given forces (27 atoms, 225 three-phonon q-points): 19 min on 16 vCPUs (AMD EPYC).", "Together these used 15 vCPU-hours."]}}